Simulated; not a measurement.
{"material": "amorphous SiO₂/largely crystalline HfO₂ with an oxide layer of 50% Ge and 50% La", "family": "dipole layers between amorphous silica and largely crystalline hafnia", "design": {"dopant": "Ge", "codopant": "La", "share": 50}, "added_cations_1e14_per_cm2": {"Ge": 3.63, "La": 3.63}, "method": "Learned potentials made this structure. NEP89 quenched the two films, and PET-MAD relaxed them, and then, with every mass set to 25 u, melted the middle of the stack at 5000 K, held it at 3200 K for 4.5 ps, cooled it to 1400 K in 9 ps and then to 100 K, and relaxed it. r²SCAN at 500 eV (PAW, Γ point, dipole correction) then relaxed it for up to 12 steps, towards 0.12 eV/Å. Atoms tagged 0 stayed where the potentials put them, and those tagged 2 moved as one body. The undoped stacks' and crystalline oxides' values were calculated beforehand in the DFT code, with the same PAW files. A threshold shift is the vacuum step of a blank, which is the same stack with a layer of HfO₂, less this stack's.", "check_against_measurements": "This method missed its check: for six elements, differences between mean shifts were 0.32 V off, where 0.25 was allowed and predicting no change gives 0.44. That supports a large change's direction, and not its size. The other quantities are unchecked. No measured shift was compared for Ge.", "limits": "There is no silicon channel, gate metal or fixed charge, and the layer was put at the interface by hand. The potentials have no explicit long-range electrostatics. PET-MAD's energies favour large dipoles more than r²SCAN's do, so it probably exaggerates differences between layers. The slab's free faces can set its gap. The melt's height is fixed by an assumed volume for each oxide, which the added thickness mostly repeats.", "note": "This is one small glass. Its step scatters from glass to glass by 0.6 to 1.2 V, depending on the layer, so only the mean of many is a prediction. A state's shares are as the DFT code divides it among the atoms, and another division would give other shares.", "zero_of_the_shifts": "The blank only adds HfO₂ to HfO₂, which should shift nothing, yet its vacuum step lies 0.26 ± 0.05 V from that of the stack with no layer, for an unknown cause. So the zero of these shifts is unsure by about that much, and those from the blank were mostly more negative than the measured ones.", "threshold_shift_of_all_cells_V": {"mean": -0.325, "standard_error": 0.071, "cells": 128, "mean_from_the_stack_with_no_layer": -0.06}, "r2SCAN": {"vacuum_step_hafnia_less_silica_eV": -1.695, "slab_gap_eV": 4.098, "highest_filled_state_shares": {"O": 0.94, "Si": 0.04, "Hf": 0.0, "Ge": 0.0, "La": 0.02}, "lowest_empty_state_shares": {"O": 0.53, "Si": 0.01, "Hf": 0.15, "Ge": 0.27, "La": 0.04}, "threshold_shift_V": 0.151, "largest_force_left_eV_per_angstrom": 0.11, "dopants": {"Ge": {"effective_coordination_number": 3.94, "oxygen_bond_angstrom": 1.763, "share_of_its_oxygens_on_Si": 0.33, "share_of_its_oxygens_on_Hf": 0.33}, "La": {"effective_coordination_number": 6.4, "oxygen_bond_angstrom": 2.461, "share_of_its_oxygens_on_Si": 0.21, "share_of_its_oxygens_on_Hf": 0.67}}, "Si_O_Si_bridges": 42, "oxygens_on_one_Si": 12, "O_O_bonds": 0}, "structure_from_the_learned_potentials": {"cell_angstrom": [10.5, 10.5, 29.0], "elements": "O Si Si Si O O O Si O O O O O O O Si O O Si Si O O Si O O Si O O Si O Si O Si O Si O O O Si O O O O O Si Si O O O Si O O O O Si O O Si O O O O O Si O Si O Si Si Si O O O O O Hf O Hf O O Hf Hf Hf Hf Hf O O O Hf O O O O Hf O Hf O O O O O O O O O O O O O Hf O Hf Hf O Hf Hf O O O O Hf Hf O O O Hf O O Hf O Hf Hf Hf O O O Hf O O O O Hf O O O O O O O O O O O O Ge Ge La La O La O La Ge O O Ge", "tags": "1110101001101010110001001000111010000111111011110110101010000101001110101111211111112121212222212212122212221221222111112111222111222211221221211111111111111111111111", "positions_angstrom": [[8.052, 6.369, 15.655], [6.704, 9.713, 10.217], [1.909, 5.44, 11.141], [6.634, 8.382, 7.29], [5.086, 1.213, 13.086], [3.826, 2.789, 8.605], [6.447, 8.582, 11.322], [9.465, 2.589, 8.058], [0.504, 2.255, 7.594], [7.739, 8.847, 15.031], [2.387, 6.188, 14.875], [0.215, 10.23, 7.551], [0.632, 5.942, 10.275], [9.564, 5.928, 5.87], [8.212, 10.246, 10.349], [0.152, 10.073, 5.916], [10.301, 0.263, 11.571], [5.023, 3.098, 11.044], [8.408, 1.641, 5.621], [4.251, 2.934, 7.065], [5.741, 6.997, 7.292], [2.514, 0.792, 14.122], [5.97, 5.375, 7.213], [7.142, 5.053, 6.149], [6.197, 6.038, 11.124], [5.689, 0.572, 5.883], [8.088, 7.968, 6.747], [10.138, 7.206, 8.181], [0.049, 1.56, 10.655], [0.471, 2.679, 11.696], [7.153, 5.164, 10.127], [8.391, 1.663, 7.256], [3.583, 2.962, 10.178], [6.766, 9.087, 8.732], [2.854, 0.858, 5.929], [1.548, 0.157, 5.257], [4.211, 0.313, 5.213], [1.255, 1.007, 9.738], [9.899, 6.839, 9.737], [7.619, 3.924, 11.093], [3.096, 6.375, 11.563], [8.665, 9.347, 12.769], [1.362, 4.876, 12.614], [4.683, 4.481, 6.766], [8.46, 7.461, 14.466], [1.175, 1.373, 14.825], [10.333, 0.542, 14.613], [9.439, 2.214, 9.645], [3.076, 2.492, 6.004], [7.893, 3.6, 12.675], [7.896, 6.947, 13.023], [6.43, 4.784, 8.649], [8.473, 6.074, 9.829], [9.149, 4.119, 7.661], [6.478, 7.244, 12.223], [2.651, 0.53, 7.539], [2.5, 4.111, 10.374], [9.586, 7.378, 6.647], [9.504, 0.503, 5.222], [8.792, 3.213, 5.222], [6.974, 1.133, 5.032], [3.322, 1.521, 10.965], [6.045, 9.573, 6.377], [4.872, 1.471, 11.501], [5.433, 1.809, 6.92], [8.686, 4.574, 6.167], [9.878, 8.193, 10.639], [9.291, 9.529, 11.309], [0.339, 3.682, 12.924], [1.196, 0.878, 8.173], [8.017, 1.999, 12.937], [10.424, 8.464, 5.75], [9.795, 5.659, 19.016], [10.105, 7.538, 14.449], [6.384, 0.206, 18.058], [8.422, 6.99, 18.391], [10.109, 1.287, 22.153], [1.168, 6.625, 18.763], [3.092, 0.001, 17.951], [8.19, 7.827, 20.197], [4.788, 1.465, 18.536], [10.27, 3.936, 19.882], [10.063, 9.571, 19.805], [6.591, 9.373, 19.792], [6.609, 5.066, 23.541], [4.87, 7.996, 20.182], [4.86, 9.018, 23.906], [4.6, 8.568, 16.317], [4.86, 7.65, 22.435], [4.776, 0.021, 19.976], [3.105, 3.816, 21.955], [6.609, 6.534, 22.147], [10.112, 3.815, 21.958], [10.108, 5.065, 23.544], [3.107, 1.286, 22.15], [6.329, 9.724, 16.296], [4.856, 3.769, 23.906], [1.362, 9.015, 23.907], [1.424, 7.919, 20.341], [10.108, 6.534, 22.151], [1.422, 5.184, 20.219], [1.361, 3.768, 23.918], [1.358, 0.958, 23.968], [8.359, 0.961, 23.967], [1.386, 2.597, 20.283], [8.355, 6.213, 23.965], [6.616, 3.814, 21.958], [4.86, 0.959, 23.96], [4.782, 5.151, 19.867], [4.859, 2.4, 22.434], [6.616, 9.063, 21.952], [1.354, 1.412, 18.464], [1.358, 7.65, 22.432], [1.358, 6.211, 23.965], [8.36, 7.652, 22.433], [8.51, 0.387, 14.0], [1.664, 8.862, 15.764], [6.8, 4.33, 13.679], [8.383, 3.1, 20.111], [8.119, 3.648, 16.142], [10.109, 10.312, 23.538], [3.133, 9.222, 19.896], [0.171, 3.12, 18.087], [3.133, 2.69, 18.257], [3.111, 6.535, 22.151], [6.611, 10.315, 23.537], [10.111, 9.064, 21.951], [8.258, 10.425, 20.033], [6.462, 4.005, 19.829], [0.623, 6.232, 16.776], [1.358, 2.402, 22.442], [8.361, 2.404, 22.439], [3.108, 10.311, 23.537], [8.364, 3.769, 23.916], [5.363, 7.252, 13.351], [10.139, 8.164, 18.364], [3.108, 5.064, 23.542], [6.612, 1.286, 22.147], [2.787, 7.993, 18.187], [4.861, 6.212, 23.968], [8.362, 9.018, 23.908], [3.104, 4.074, 19.837], [3.108, 9.063, 21.95], [6.862, 8.291, 17.883], [10.138, 0.444, 18.263], [5.711, 0.45, 10.564], [4.802, 2.625, 20.302], [9.345, 4.242, 13.091], [1.513, 1.64, 16.373], [7.54, 0.75, 15.691], [4.805, 0.719, 15.896], [7.076, 5.53, 18.652], [3.723, 3.235, 14.782], [2.788, 5.343, 18.143], [3.027, 9.127, 16.799], [7.102, 4.818, 15.427], [4.156, 5.42, 13.404], [4.944, 6.502, 17.882], [6.21, 2.85, 18.219], [2.006, 4.106, 16.303], [0.833, 2.937, 14.298], [8.364, 1.949, 17.597], [1.055, 7.205, 15.38], [1.458, 10.46, 19.973], [5.503, 5.295, 15.931], [4.081, 1.552, 14.525]]}, "structure_after_r2SCAN": {"cell_angstrom": [10.5, 10.5, 29.0], "elements": "O Si Si Si O O O Si O O O O O O O Si O O Si Si O O Si O O Si O O Si O Si O Si O Si O O O Si O O O O O Si Si O O O Si O O O O Si O O Si O O O O O Si O Si O Si Si Si O O O O O Hf O Hf O O Hf Hf Hf Hf Hf O O O Hf O O O O Hf O Hf O O O O O O O O O O O O O Hf O Hf Hf O Hf Hf O O O O Hf Hf O O O Hf O O Hf O Hf Hf Hf O O O Hf O O O O Hf O O O O O O O O O O O O Ge Ge La La O La O La Ge O O Ge", "tags": "1110101001101010110001001000111010000111111011110110101010000101001110101111211111112121212222212212122212221221222111112111222111222211221221211111111111111111111111", "positions_angstrom": [[7.915, 6.434, 15.574], [6.714, 9.752, 10.19], [1.835, 5.382, 11.066], [6.634, 8.382, 7.29], [4.985, 1.171, 13.061], [3.826, 2.789, 8.605], [6.363, 8.656, 11.301], [9.465, 2.589, 8.058], [0.504, 2.255, 7.594], [7.576, 8.883, 14.924], [2.247, 6.227, 14.779], [0.215, 10.23, 7.551], [0.553, 5.855, 10.215], [9.564, 5.928, 5.87], [8.249, 10.205, 10.307], [0.152, 10.073, 5.916], [10.292, 0.242, 11.573], [4.928, 3.122, 11.09], [8.408, 1.641, 5.621], [4.251, 2.934, 7.065], [5.741, 6.997, 7.292], [2.329, 0.833, 13.975], [5.97, 5.375, 7.213], [7.142, 5.053, 6.149], [6.103, 6.096, 11.043], [5.689, 0.572, 5.883], [8.088, 7.968, 6.747], [10.138, 7.206, 8.181], [0.008, 1.534, 10.638], [0.395, 2.672, 11.667], [7.101, 5.217, 10.102], [8.391, 1.663, 7.256], [3.534, 2.927, 10.164], [6.766, 9.087, 8.732], [2.854, 0.858, 5.929], [1.548, 0.157, 5.257], [4.211, 0.313, 5.213], [1.228, 0.994, 9.738], [9.87, 6.83, 9.721], [7.532, 3.958, 11.035], [3.045, 6.309, 11.43], [8.614, 9.318, 12.723], [1.28, 4.883, 12.56], [4.683, 4.481, 6.766], [8.318, 7.513, 14.359], [0.99, 1.387, 14.703], [10.124, 0.588, 14.529], [9.404, 2.194, 9.634], [3.076, 2.492, 6.004], [7.791, 3.64, 12.609], [7.754, 6.951, 12.942], [6.43, 4.784, 8.649], [8.412, 6.135, 9.815], [9.149, 4.119, 7.661], [6.351, 7.29, 12.152], [2.651, 0.53, 7.539], [2.384, 4.01, 10.347], [9.586, 7.378, 6.647], [9.504, 0.503, 5.222], [8.792, 3.213, 5.222], [6.974, 1.133, 5.032], [3.326, 1.445, 10.88], [6.045, 9.573, 6.377], [4.853, 1.472, 11.472], [5.433, 1.809, 6.92], [8.686, 4.574, 6.167], [9.919, 8.161, 10.656], [9.304, 9.497, 11.294], [0.222, 3.714, 12.846], [1.196, 0.878, 8.173], [7.903, 2.036, 12.845], [10.424, 8.464, 5.75], [9.54, 5.699, 18.826], [9.955, 7.554, 14.292], [6.163, 0.239, 17.9], [8.183, 7.024, 18.167], [9.836, 1.326, 21.954], [0.918, 6.654, 18.588], [2.839, 0.027, 17.788], [7.951, 7.867, 19.996], [4.542, 1.497, 18.324], [10.007, 3.98, 19.686], [9.811, 9.586, 19.612], [6.347, 9.413, 19.608], [6.336, 5.105, 23.342], [4.606, 8.035, 19.987], [4.587, 9.057, 23.707], [4.376, 8.627, 16.15], [4.588, 7.689, 22.236], [4.52, 0.059, 19.786], [2.832, 3.855, 21.756], [6.336, 6.573, 21.948], [9.839, 3.854, 21.76], [9.836, 5.104, 23.345], [2.834, 1.326, 21.951], [6.11, 9.751, 16.15], [4.583, 3.808, 23.707], [1.089, 9.054, 23.708], [1.144, 7.969, 20.144], [9.835, 6.574, 21.952], [1.157, 5.218, 20.041], [1.088, 3.807, 23.719], [1.085, 0.996, 23.769], [8.086, 1.0, 23.768], [1.118, 2.637, 20.102], [8.082, 6.252, 23.766], [6.343, 3.852, 21.759], [4.587, 0.998, 23.761], [4.532, 5.178, 19.704], [4.586, 2.439, 22.236], [6.343, 9.102, 21.753], [1.099, 1.436, 18.305], [1.085, 7.688, 22.234], [1.085, 6.25, 23.766], [8.087, 7.691, 22.234], [8.323, 0.396, 13.89], [1.465, 8.905, 15.569], [6.688, 4.367, 13.598], [8.12, 3.137, 19.917], [8.005, 3.73, 16.034], [9.836, 10.351, 23.34], [2.879, 9.269, 19.706], [-0.084, 3.138, 17.91], [2.881, 2.725, 18.083], [2.838, 6.574, 21.952], [6.338, 10.354, 23.338], [9.838, 9.103, 21.752], [8.012, 10.463, 19.852], [6.21, 4.033, 19.632], [0.4, 6.266, 16.604], [1.085, 2.441, 22.243], [8.088, 2.443, 22.241], [2.835, 10.35, 23.338], [8.091, 3.808, 23.718], [5.233, 7.309, 13.274], [9.886, 8.198, 18.156], [2.835, 5.103, 23.343], [6.34, 1.325, 21.949], [2.538, 8.028, 18.0], [4.588, 6.251, 23.769], [8.089, 9.057, 23.71], [2.853, 4.108, 19.654], [2.835, 9.102, 21.751], [6.61, 8.321, 17.709], [9.898, 0.455, 18.076], [5.796, 0.547, 10.538], [4.546, 2.656, 20.108], [9.239, 4.296, 13.004], [1.346, 1.643, 16.24], [7.299, 0.787, 15.536], [4.576, 0.791, 15.842], [6.83, 5.581, 18.499], [3.545, 3.265, 14.649], [2.55, 5.381, 17.989], [2.803, 9.172, 16.627], [6.964, 4.881, 15.332], [4.044, 5.452, 13.349], [4.697, 6.546, 17.745], [5.952, 2.892, 18.02], [1.78, 4.13, 16.163], [0.649, 2.96, 14.228], [8.121, 1.972, 17.433], [0.892, 7.236, 15.225], [1.205, 10.499, 19.808], [5.359, 5.355, 15.808], [3.896, 1.582, 14.422]]}, "run_times": ["melt and quench of 2 cells with the learned potential PET-MAD, 64 runs (166 atoms): 2,904 to 7,029 s each on 4 vCPUs (AMD EPYC, Intel Xeon).", "r²SCAN relaxation, 128 runs (166 atoms): 100 to 1,535 s each on 16 vCPUs (AMD EPYC, Intel Xeon).", "HSE06 single point, 4 runs (166 atoms): 404 to 807 s each on 16 vCPUs (AMD EPYC, Intel Xeon)."]}